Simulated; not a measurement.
{"formula": "Ba3Zn6Si4TeO20", "space_group": "C2/m", "property": "dielectric response", "method": {"name": "r²SCAN perturbation theory, at 0 K", "program": "dft", "known_error": "In our tests against measurements, in r²SCAN, electronic permittivities of main-group and closed-shell compounds were typically 4% too high (65 crystals), and static ones under 20 were 4% off (85, mostly measured at room temperature)."}, "notes": ["The indices and the reflectance, at normal incidence, hold well below the gap and above the vibrations, and the polarisability is by Clausius and Mossotti's relation. A single permittivity is a mean over directions, and the single index and the reflectance follow from the mean electronic permittivity. The principal indices are listed lowest first, and the birefringence is their spread.", "Tensors have x along a and y in the plane of a and b, and a Born tensor is that of the atom at its site's listed position, with a row for each direction of the field. An element's sites are numbered in the structure's order.", "The listed frequencies are harmonic, at Γ and transverse, with each degenerate set given once. Stability away from Γ wasn't calculated.", "The values leave out spin–orbit coupling.", "The remaining notes are on the crystal's structure and ground state.", "The gap in r²SCAN is typically 20 to 30% too narrow, by our tests."], "values": {"static_permittivity": 11.7, "electronic_permittivity": 3.2, "ionic_permittivity": 8.54, "refractive_index": 1.79, "principal_refractive_indices": [1.777, 1.783, 1.809], "birefringence": 0.032, "reflectance_below_the_gap": 0.08, "electronic_polarisability_Å3_per_formula_unit": 45.5, "static_permittivity_tensor": [[10.9, 0, -1.3], [0, 13.2, 0], [-1.3, 0, 11.1]], "electronic_permittivity_tensor": [[3.18, 0, 0.01], [0, 3.16, 0], [0.01, 0, 3.27]], "born_charges_e": [{"site": "Ba1", "mean": 2.8, "tensor": [[3.21, 0, 0.15], [0, 2.56, 0], [0.14, 0, 2.64]]}, {"site": "Ba2", "mean": 2.75, "tensor": [[2.99, 0, 0.13], [0, 2.27, 0], [0.21, 0, 3.0]]}, {"site": "Zn1", "mean": 2.29, "tensor": [[2.12, 0, -0.18], [0, 2.32, 0], [-0.1, 0, 2.42]]}, {"site": "Zn2", "mean": 2.08, "tensor": [[1.96, -0.11, 0.18], [-0.06, 2.17, -0.09], [0.02, -0.04, 2.1]]}, {"site": "Si", "mean": 3.12, "tensor": [[3.04, -0.19, -0.1], [-0.11, 3.23, -0.09], [0.03, -0.31, 3.08]]}, {"site": "Te", "mean": 4.74, "tensor": [[4.66, 0, -0.58], [0, 4.61, 0], [-0.41, 0, 4.95]]}, {"site": "O1", "mean": -2.0, "tensor": [[-1.41, 0, -0.18], [0, -2.9, 0], [-0.22, 0, -1.7]]}, {"site": "O2", "mean": -2.01, "tensor": [[-1.75, 0, -0.33], [0, -1.67, 0], [-0.32, 0, -2.61]]}, {"site": "O3", "mean": -1.9, "tensor": [[-1.91, 0.52, 0.05], [0.5, -1.85, -0.02], [0.06, -0.02, -1.93]]}, {"site": "O4", "mean": -1.89, "tensor": [[-1.78, 0.45, 0.03], [0.44, -2.01, 0.5], [0.01, 0.52, -1.89]]}, {"site": "O5", "mean": -1.94, "tensor": [[-1.74, 0.15, 0.33], [0.09, -1.86, -0.26], [0.26, -0.09, -2.22]]}, {"site": "O6", "mean": -1.87, "tensor": [[-2.52, -0.09, -0.09], [-0.1, -1.48, -0.08], [-0.1, -0.07, -1.59]]}], "infrared_active_frequencies_cm-1": [45, 71, 74, 86, 93, 96, 104, 105, 122, 130, 138, 150, 155, 174, 179, 188, 189, 205, 233, 239, 247, 280, 282, 289, 300, 304, 338, 358, 392, 403, 415, 427, 458, 463, 483, 501, 520, 558, 562, 563, 644, 657, 667, 733, 850, 901, 905, 935, 938, 1005, 1010], "permittivity_that_each_adds": [0.23, 0.15, 1.14, 0.95, 0.07, 0.17, 0.05, 0.41, 0.82, 0.01, 0.25, 0.19, 0.16, 0.99, 0.1, 0.37, 0.07, 0.26, 0.08, 0.11, 0.08, 0.04, 0.04, 0.0, 0.14, 0.11, 0.01, 0.02, 0.14, 0.1, 0.05, 0.04, 0.17, 0.1, 0.06, 0.0, 0.19, 0.01, 0.0, 0.08, 0.07, 0.08, 0.05, 0.04, 0.09, 0.01, 0.02, 0.02, 0.1, 0.1, 0.01], "other_optical_frequencies_cm-1": [56, 74, 76, 102, 112, 121, 124, 126, 130, 137, 153, 160, 163, 169, 187, 202, 210, 228, 263, 279, 282, 297, 308, 309, 347, 358, 386, 429, 439, 471, 481, 485, 512, 530, 546, 561, 584, 639, 653, 692, 736, 857, 906, 911, 930, 949, 971, 992], "highest_polar_longitudinal_frequency_cm-1": 1060}, "structure": {"cell": {"a": 15.968, "b": 11.499, "c": 5.139, "beta": 107.24}, "sites": [["Ba", "2a", 0, 0, 0], ["Ba", "4i", 0.2873, 0, 0.2514], ["Zn", "4h", 0, 0.3444, 0.5], ["Zn", "8j", 0.1435, 0.2798, 0.1717], ["Si", "8j", 0.1498, 0.131, 0.6575], ["Te", "2b", 0, 0.5, 0], ["O", "4i", 0.1101, 0, 0.5346], ["O", "4i", 0.4298, 0, 0.633], ["O", "8j", 0.0707, 0.3818, 0.8931], ["O", "8j", 0.09, 0.2258, 0.4488], ["O", "8j", 0.141, 0.1362, 0.9639], ["O", "8j", 0.2493, 0.3657, 0.3406]], "relaxed_in": "r²SCAN", "starting_structure": "a calculated one from the Materials Project"}, "ground_state": {"method": "r²SCAN", "program": "dft", "energy_above_hull_meV_per_atom": 0, "magnetic_order": "none"}, "notes_on_the_results": {"notes": ["Of the 8.54 that the ions add to the mean permittivity, 1.14 comes from the vibration at 74 cm⁻¹ (kinetic energy 59% Ba and 23% O), 0.99 from that at 174 cm⁻¹ (47% Zn and 42% O) and 0.95 from that at 86 cm⁻¹ (71% Ba and 14% Zn). The lowest vibration that adds 0.1 or more is at 45 cm⁻¹ (77% Ba and 12% O), and adds 0.23. The polar vibrations' mean frequency, weighted by what each adds and taken over inverse squares, is 110 cm⁻¹.", "The lowest optical vibration's kinetic energy is 77% Ba and 12% O, and the highest one's 63% O and 37% Si.", "The structure's symmetry forbids piezoelectricity."]}, "run_times": {"this_property": ["r²SCAN DFPT Γ-point phonons, permittivity and Born charges with their ground state (34 atoms, 24 k-points, further k-points of its own for the field's response): 2.0 min on 16 vCPUs (AMD EPYC)."]}}